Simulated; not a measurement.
{"formula": "Ag7Zn2InSb2", "space_group": "Cmmm", "property": "Mössbauer parameters", "of": {"nucleus": "121Sb"}, "method": {"name": "r²SCAN", "program": "dft", "known_error": "In our tests its isomer shifts missed 16 measured ones by 0.5 mm/s on average, and its quadrupole couplings missed 83 measured ones of various elements, three of them Sb's, by 10% in the median."}, "notes": ["The parameters are for atoms at rest. Velocities are for the γ ray of 37.13 keV. The coupling is eQVzz, for the ground level's tabulated quadrupole moment Q of −543 mb (Stone, IAEA, INDC(NDS)-0833, 2021).", "The isomer shift is against InSb, from the density at the nucleus by a straight line that is fitted to the measured shifts of 16 sites. In our tests that line put InSb itself at +0.47 mm/s, and not at zero. How well it ranks similar crystals hasn't been tested.", "Spin–orbit coupling is left out, which can move the gradients at and beside In and Sb. In our tests it moved some heavy elements' by next to nothing, and Bi's in Bi₂Se₃ by over half."], "caution": "Some of these results are doubtful; see the notes after them.", "values": {"sites": {"Sb": {"isomer_shift_mm_per_s": -1.0, "quadrupole_coupling_mm_per_s": 1.28, "Vzz_1e21_V_per_m2": -2.92, "asymmetry": 0.01, "Vzz_axis": "along b (towards a neighbouring Zn)"}}}, "structure": {"cell": {"a": 5.874, "b": 5.971, "c": 13.129}, "sites": [["Ag", "2a", 0, 0, 0], ["Ag", "4h", 0.2337, 0, 0.5], ["Ag", "8m", 0.25, 0.25, 0.161], ["Zn", "4k", 0, 0, 0.3181], ["In", "2b", 0.5, 0, 0], ["Sb", "4l", 0, 0.5, 0.3204]], "relaxed_in": "r²SCAN", "starting_structure": "a calculated one from the Alexandria database"}, "ground_state": {"method": "r²SCAN", "program": "dft", "energy_above_hull_meV_per_atom": 119, "magnetic_order": "none"}, "notes_on_the_results": {"notes": ["At Sb, a coarser mesh of k-points changes the quadrupole coupling by 0.20 mm/s.", "By Löwdin's projections, Sb's valence shell holds 1.84 s and 4.10 p electrons, of which the p orbital along the axis of Vzz holds 1.40 electrons, and the two across it 1.35 each on average. These counts move charge from anions to cations, so they compare only between sites with like neighbours, and to about 0.03 electron. In our tests an imbalance of under 0.2 electron followed the gradient poorly. In a few test crystals an s electron was worth about −19 mm/s of shift, and a p electron +1."]}, "run_times": {"this_property": ["r²SCAN single point with electric field gradients, 2 runs (12 atoms): 14 s (432 k-points) and 31 s (864 k-points) on 16 vCPUs (Intel Xeon).", "r²SCAN single point (12 atoms, 432 k-points): 11 s on 16 vCPUs (AMD EPYC).", "Together these used 15 vCPU-minutes."]}}